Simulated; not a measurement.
{"formula": "Cu2AuZn5", "space_group": "Fmmm", "property": "Bader charges", "method": {"name": "r²SCAN, with Bader's analysis of the density", "program": "our DFT code", "known_error": "In our tests on over 100 crystals, our DFT code's and VASP's mean charges of an element differed by 0.01 e in the median, and by about 0.3 e at most, in perchlorates, where our DFT code's match a calculation with all the electrons."}, "notes": ["A Bader charge is not an oxidation state: in a salt it's usually smaller, and in an alloy it also counts how the atoms share the space.", "Our own script averages the atoms' charges, and gives any maximum of the density on a bond between two like atoms of a non-metal or metalloid to those atoms.", "Electrons between the atoms, as in an electride, count as an atom's unless the density has a maximum there.", "The values leave out spin–orbit coupling."], "caution": "The crystal's structure or ground state is in some doubt; see the notes after the results.", "values": {"mean_charges_e": {"Cu": -0.13, "Au": -0.88, "Zn": 0.23}, "mean_basin_volumes_Å3": {"Cu": 12.9, "Au": 20.3, "Zn": 12.6}}, "structure": {"cell": {"a": 5.491, "b": 7.128, "c": 11.161}, "sites": [["Cu", "8i", 0, 0, 0.2549], ["Au", "4a", 0, 0, 0], ["Zn", "4b", 0, 0, 0.5], ["Zn", "16j", 0.25, 0.25, 0.1336]], "relaxed_in": "r²SCAN", "starting_structure": "a calculated one from the Alexandria database"}, "ground_state": {"method": "r²SCAN", "program": "our DFT code", "energy_above_hull_meV_per_atom": 41, "magnetic_order": "none"}, "notes_on_the_results": {"notes": ["The remaining notes are on the crystal's structure and ground state.", "Started from a learned potential's guess instead, DFT relaxes the crystal into another form, with space group I4/mmm and 13.62 Å³ per atom, which is 9 meV per atom lower, and which the energy above the hull doesn't count."]}, "run_times": {"this_property": ["Our DFT code, r²SCAN single point with Bader charges (8 atoms, 972 k-points): 42 s on 4 vCPUs (AMD EPYC)."]}}